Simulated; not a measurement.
{"formula": "LaY2In3", "space_group": "P4/mmm", "property": "relaxed structure and formation energy", "method": {"name": "r²SCAN", "program": "dft", "known_error": "On alloys and other crystals with few anions or none in our tests, it missed measured formation enthalpies by 0.05 eV per atom and volumes by 1.5% on average. Its competing phases and elements may have used any of our builds. Put on one zero, their energies agreed within 0.13 meV per atom in nine of ten, but about one magnetic run in fifty ended in another state."}, "notes": ["A learned potential took the relaxation's first steps, and DFT finished it. No distortion of lower symmetry was looked for, except any that an order of spins or orbitals brings, so the crystal may be unstable against one.", "The hull is built from a list of measured and predicted phases of these elements, in the same method. Most of those were relaxed by a learned potential and then loosely by DFT, which in a few left the potential's cell as it was.", "In our tests the cohesive energies of 22 transition metals missed by 0.4 eV per atom on average, and a compound carries its elements' errors in proportion.", "The states at the Fermi level are averaged over about 0.1 eV.", "A label such as In1 counts that element's sites, in the structure's order.", "The formation energy is relative to double hcp La, hcp Y (ferromagnetic in r²SCAN, unlike the real metal; the moments lower that metal by about 40 meV per Y atom) and tetragonal In.", "Our list of phases has no other structure of this formula, so none was compared."], "values": {"formation_energy_eV_per_atom": -0.624, "energy_above_hull_meV_per_atom": 15, "cohesive_energy_eV_per_atom": 3.85, "band_gap_eV": 0.0, "states_at_fermi_level_per_eV_per_atom": 0.49, "unenhanced_sommerfeld_coefficient_mJ_per_K2_per_mol_of_atoms": 1.17, "density_g_per_cm3": 6.56, "volume_Å3_per_atom": 27.91, "magnetic_order": "none", "dimensions_of_bonding": 3, "is_polar": false, "nearest_neighbours_Å": {"Y–In": 3.25, "La–In": 3.43}, "neighbours": {"La": "8 In at 3.43 Å and 4 La at 3.80 Å", "Y": "8 In (4 at 3.25 and 4 at 3.26 Å) and 5 Y (1 at 3.69 and 4 at 3.80 Å)", "In1": "8 Y at 3.26 Å and 2 In at 3.67 Å", "In2": "4 Y at 3.25 Å, 4 La at 3.43 Å and 1 In at 3.67 Å"}, "shortest_distances_of_other_pairs_Å": {"La–Y": 3.95}, "lowest_mixture_of_other_formulas": [{"formula": "La2Y3In4", "space_group": "P2_1/c", "share_of_atoms": 0.429, "formation_energy_eV_per_atom": -0.635, "structure_is_by_analogy": true}, {"formula": "YIn", "space_group": "Cmcm", "share_of_atoms": 0.381, "formation_energy_eV_per_atom": -0.621, "structure_is_by_analogy": true}, {"formula": "La3In5", "space_group": "Cmcm", "share_of_atoms": 0.191, "formation_energy_eV_per_atom": -0.686, "structure_is_by_analogy": true}], "energy_above_that_mixture_meV_per_atom": 15}, "structure": {"cell": {"a": 3.8, "c": 11.595}, "sites": [["La", "1a", 0, 0, 0], ["Y", "2g", 0, 0, 0.3408], ["In", "1d", 0.5, 0.5, 0.5], ["In", "2h", 0.5, 0.5, 0.1837]], "relaxed_in": "r²SCAN", "before_relaxation": {"source": "a calculated one from the Alexandria database", "space_group": "P4/mmm", "cell": {"a": 3.79, "c": 11.707}, "sites": [["La", "1a", 0, 0, 0], ["Y", "2g", 0, 0, 0.3406], ["In", "1d", 0.5, 0.5, 0.5], ["In", "2h", 0.5, 0.5, 0.1822]]}}, "notes_on_the_results": {"notes": ["The YIn in the mixture lies 17 meV per atom below a measured form, which is in space group Pm-3m (COD 1539397).", "The relaxed crystal is itself among the listed phases, one from Alexandria.", "No lower state came from starting with parallel or opposed spins."]}, "run_times": {"relaxation_and_ground_state": ["The learned potential PET-MAD, first guess at the structure, which DFT may not use (6 atoms): 14 s on 4 vCPUs (AMD EPYC).", "r²SCAN single point, 11 runs: from 4 s (6 atoms, 196 k-points, light settings) to 27 s (12 atoms, 98 k-points, spin-polarised, light settings) on 4 vCPUs, summing to 2.1 min.", "r²SCAN single point (12 atoms, 128 k-points, spin-polarised, light settings): 12 s on 16 vCPUs (AMD EPYC).", "r²SCAN relaxation (6 atoms, 256 k-points, 5 steps): 10 s on 4 vCPUs (AMD EPYC).", "r²SCAN single point with band energies (6 atoms, 256 k-points, bands at 126 k-points): 16 s on 4 vCPUs (Intel Xeon).", "Together these used 14 vCPU-minutes."]}}